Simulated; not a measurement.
{"formula": "CuGeO3", "space_group": "Pmma", "property": "relaxed structure and ground state", "method": {"name": "revPBE", "program": "dft", "in_general": "The crystal is relaxed with density functional theory in a plane-wave PAW code, using revPBE, a GGA functional, with spin. DFT starts from a learned potential's guess (PET-MAD or PET-OMat) where that lies near the starting structure, and from the starting structure too where the guess goes far. A few collinear magnetic orders are tried wherever a moment survives, and the relaxation keeps the starting symmetry unless such an order lowers it. All this is at 0 K, for perfectly ordered crystals, without zero-point energy, spin–orbit coupling, a Hubbard U or long-range dispersion forces."}, "caution": "Some of these results are doubtful; see the notes after them.", "structure": {"cell": {"a": 10.157, "b": 3, "c": 6.431}, "sites": [["Cu", "2a", 0, 0, 0], ["Ge", "2f", 0.25, 0.5, 0.2583], ["O", "2e", 0.25, 0, 0.4132], ["O", "4j", 0.1043, 0.5, 0.1027]], "relaxed_in": "revPBE", "starting_structure": "a measured one from the Crystallography Open Database", "before_relaxation": {"space_group": "Pmma", "cell": {"a": 8.47, "b": 2.941, "c": 4.81}, "sites": [["Cu", "2a", 0, 0, 0], ["Ge", "2f", 0.25, 0.5, 0.4257], ["O", "2e", 0.25, 0, 0.63], ["O", "4j", 0.0838, 0.5, 0.2187]]}}, "values": {"volume_Å3_per_atom": 19.6, "density_g_per_cm3": 3.12, "formation_energy_eV_per_atom": -1.07, "band_gap_eV": 0.77, "least_direct_gap_eV": 1.07, "magnetic_order": "antiferromagnetic", "net_spin_moment_μB_per_formula_unit": 0.0, "largest_atomic_spin_moment_μB": 0.56}, "measured": ["The calculation began from the structure of COD 1539510 (Monatshefte für Chemie 98, 1352, 1967)."], "notes_on_the_results": {"notes": ["Relaxed CuGeO₃: space group Pmma, 10 atoms in the primitive cell, 19.60 Å³ per atom, 3.12 g/cm³", "Neighbours: Cu has 4 O at 1.95 Å [CuO₄ square, angles 80 to 100°]. Ge has 4 O (2 at 1.79 and 2 at 1.80 Å) [GeO₄ tetrahedron]. O1 has 2 Ge at 1.80 Å (113° apart). O2 has 1 Ge at 1.79 Å and 2 Cu at 1.95 Å. The shortest Cu–Cu distance is 3.00 Å, Ge–Ge 3.00 Å and Cu–Ge 3.38 Å.", "The strongest bonds, judged by their lengths, form layers, and the shortest contact between those is Cu–O at 4.55 Å.", "DFT ends in this structure from a learned potential's guess, which lay near the starting structure.", "Formation energy: −1.070 eV per atom, from fcc Cu (space group Fm-3m), Ge (space group Fd-3m) and O₂ molecules.", "Magnetism: antiferromagnetic, with no net moment. Spins are opposed in all of the Cu–Cu pairs at 3.00 Å. The spins form alternating (210) layers, 2.6 Å apart. The moments within atomic spheres, whose radii are about 0.4 of each atom's shortest bond and so grow with it, are Cu ±0.56 μB.", "This is the lowest state found from 25 collinear starts. On one structure close to the final one, rougher runs with fewer k-points give the states these energies in meV per Cu, by the share of Cu–Cu pairs that are opposed: this order (all at 3.00 Å, all at 5.08 Å and none at 6.43 Å), −88; all at 3.00 Å, all at 5.08 Å and all at 6.43 Å, −88; all at 3.00 Å, none at 5.08 Å and all at 6.43 Å, −77; parallel (0.4 μB on Cu), 0. With each relaxed and with the full k-points, this state lies 86 meV per Cu below parallel spins. The list leaves out further states, from 0.0 up. In the list, the state at 0 is a metal.", "Band gap (revPBE): 0.77 eV, indirect. The least direct gap is 1.07 eV. That is in the zone of the magnetic cell, which is twice as large as the crystal's primitive cell and folds its bands."], "on_the_method": {"caveats": ["Its layers, chains or molecules are all but unbound in this functional, so its volume probably depends on where the relaxation stopped."]}}, "run_times": {"this_calculation": ["revPBE single point, 37 runs: from 7 s (10 atoms, 84 k-points, light settings) to 2.8 min (10 atoms, 84 k-points, spin-polarised, light settings) on 4 vCPUs (Intel Xeon), summing to 29 min.", "revPBE single point, 2 runs (spin-polarised, light settings): 27 s (10 atoms, 112 k-points) and 49 s (40 atoms, 24 k-points) on 16 vCPUs (Intel Xeon).", "revPBE relaxation, unconverged (10 atoms, 150 k-points, spin-polarised, 30 steps): 9.0 min on 4 vCPUs (Intel Xeon).", "revPBE relaxation, unconverged (20 atoms, 96 k-points, spin-polarised, 30 steps): 3.7 min on 16 vCPUs (AMD EPYC).", "revPBE relaxation, 8 runs (spin-polarised): from 14 s (20 atoms, 75 k-points, 2 steps) to 3.0 min (20 atoms, 48 k-points, 15 steps) on 16 vCPUs, summing to 8.0 min.", "revPBE single point with band energies, 2 runs (20 atoms, 100 k-points, spin-polarised): 27 s (bands at 16 k-points) and 40 s (bands at 68 k-points) on 16 vCPUs (Intel Xeon).", "Together these used 6.3 vCPU-hours."]}}